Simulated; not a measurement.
{"formula": "Ge0.619Si0.381O2", "space_group": "P4_2/mnm", "property": "random alloy", "of": {"alloy": "Ge1-xSixO2", "x": 0.381}, "method": {"name": "r²SCAN on a special quasirandom cell of 126 atoms, at 0 K and without the entropy of mixing; the gap is HSE06's without spin–orbit coupling, self-consistent on one k-point, plus what a dense mesh adds in the end members, and with degenerate band edges averaged", "program": "The DFT code, and icet 4.0 for the arrangement", "known_error": "In our tests on crystals other than halides to which it gave 4 to 6 eV, HSE06 missed 14 measured band gaps by 0.4 eV on average, nearly always too narrow, and 28 edges of absorption by as much, either way; in 15 alloys, mostly of tetrahedral semiconductors, its bowing was 0.2 eV off on average."}, "notes": ["The distances are means over each shared site's 6 nearest atoms.", "The formation energy is relative to diamond Si, diamond Ge and O₂ molecules.", "Our list of phases has no other structure of this formula, so none was compared."], "values": {"band_gap_eV": 4.77, "band_gap_with_spin_orbit_eV": 4.77, "gap_type": "direct", "valence_top_at": "Γ", "conduction_bottom_at": "Γ", "bowing_at_this_x_eV": 1.95, "end_members_gaps_in_this_structure_eV": {"GeO2": 3.74, "SiO2": 7.66}, "mixing_energy_meV_per_atom": 21.1, "interaction_parameter_eV_per_shared_site": 0.269, "formation_energy_eV_per_atom": -2.201, "density_g_per_cm3": 5.57, "volume_Å3_per_atom": 8.72, "volume_above_vegards_law_percent": 0.1, "mean_nearest_neighbour_distances_Å": {"Ge–O": 1.88, "Si–O": 1.8}}, "structure": {"cell": {"a": 4.326, "c": 2.794}, "sites": [[{"Ge": 0.619, "Si": 0.381}, "2a", 0, 0, 0], ["O", "4f", 0.3061, 0.3061, 0]], "relaxed_in": "r²SCAN", "starting_structure": "one between the relaxed GeO2 and SiO2, both begun in the structure of GeO2, which is a measured one from the Crystallography Open Database"}, "ground_state": {"method": "r²SCAN", "program": "dft", "energy_above_hull_meV_per_atom": 76}, "notes_on_the_results": {"notes": ["Among measured and predicted phases the hull is of GeO2 (P4_2/mnm) and SiO2 (P3_221), and lies 55 meV per atom below the end members in this structure, from which the mixing energy is taken.", "The structure is the supercell's average, in GeO2's symmetry, and the atoms lie up to 0.13 Å from its sites. A learned potential took the relaxation's first steps, and DFT finished it."]}, "run_times": {"this_property": ["r²SCAN single point, 6 runs (6 atoms): from 2 s (784 k-points) to 9 s (160 k-points, spin-polarised) on 4 vCPUs, summing to 27 s.", "r²SCAN relaxation, 2 runs (6 atoms): 5 s (160 k-points, 5 steps) and 6 s (180 k-points, 4 steps) on 4 vCPUs (AMD EPYC).", "r²SCAN relaxation (126 atoms, 2×2×2 k-mesh, 5 steps): 4.9 min on 16 vCPUs (Intel Xeon).", "r²SCAN single point with band energies, 6 runs (6 atoms): from 1 s (160 k-points, bands at 3 k-points) to 6 s (180 k-points, bands at 138 k-points) on 4 vCPUs, summing to 17 s.", "r²SCAN single point with band energies (126 atoms, 1 k-point, bands at 1 k-point): 44 s on 16 vCPUs (AMD EPYC).", "The learned potential PET-MAD, first guess at the structure, which DFT may not use (6 atoms): 19 s on 4 vCPUs (Intel Xeon).", "The learned potential PET-MAD, relaxations of the shaken end members, with the choice of their supercell (126 atoms): 44 s on 4 vCPUs (Intel Xeon).", "HSE06 single point with band energies, 4 runs (6 atoms, bands at 1 k-point): from 6 s (175 k-points) to 12 s (200 k-points) on 16 vCPUs, summing to 35 s.", "icet and the learned potential PET-MAD, search for a special quasirandom structure, and its relaxation to start DFT from (126 atoms): 43 s on 4 vCPUs (Intel Xeon).", "r²SCAN+SOC single point with band energies, 2 runs (6 atoms, 21 k-points, bands at 1 k-point): 3 to 5 s each on 4 vCPUs (AMD EPYC).", "HSE06 single point with unfolded bands (126 atoms, 1 k-point, bands at 1 k-point): 9.2 min on 16 vCPUs (AMD EPYC).", "Together these used 4.3 vCPU-hours.", "Its runs, timed or not, include those on its pure end members."]}}